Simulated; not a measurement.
{"formula": "Zn4TeSe3", "space_group": "P-43m", "property": "core-level shift in X-ray photoemission", "of": {"line": "Se 3d", "reference": "2H-NbSe₂, in space group 194"}, "method": {"name": "r²SCAN without spin–orbit coupling, with a core electron taken out of one atom in a supercell of 32 atoms, and the valence electrons relaxed (ΔSCF). Our own script subtracts the reference crystal's result", "program": "VASP 6.6.1, with our DFT code and pydefect 0.10.1 for a charged supercell's images", "known_error": "In our tests on 31 lines of mostly covalent crystals with a gap and no oxygen or halogen, it missed the measured shifts by 0.3 eV on average, usually too high, and by about 0.9 in diamond, AlN and ZnS, while in ionic oxides most shifts were about 1 eV too high."}, "notes": ["The hole leaves the supercell charged. The screening part includes a correction of +0.33 eV for its periodic images, with the electrons' permittivity of 6.8 that our DFT code gives in r²SCAN.", "Counted from the valence band's top, as the known error's measurements of such crystals are too, a shift tells as much of that top as of the atom's charge. Counted from the Fermi level, as most spectra are, the line would lie higher by up to that top's real distance from the conduction band. The top is r²SCAN's, whose error differs between kinds of state, so a small shift between two crystals with unlike tops may be the functional's.", "If the valence band's top is mainly of the p states of Te, spin–orbit coupling would raise it, and the shift with it, by tenths of an eV.", "A positive shift is a higher binding energy than the reference's. The initial-state part is from the level's depth in the ground state, and the screening part is positive where the hole is screened less well than in the reference. Satellites, vibrations and surfaces are left out.", "The level's depth is from the crystal's own cell, and the screening part from two runs of the supercell with the same settings, with the hole and without. There the hole's atom is a species of its own, and the others may have softer PAW files.", "The reference was calculated at its measured structure.", "The remaining notes are on the crystal's structure and ground state.", "The gap in r²SCAN+rVV10 is typically 20 to 30% too narrow, by our tests.", "With spin–orbit coupling a gap in r²SCAN+rVV10 is usually too narrow, so it needn't be nearer the real one than the gap without."], "structure": {"cell": {"a": 5.754}, "sites": [["Zn", "4e", 0.2591, 0.2591, 0.2591], ["Te", "1a", 0, 0, 0], ["Se", "3c", 0, 0.5, 0.5]], "relaxed_in": "r²SCAN+rVV10", "starting_structure": "an ordered model of a disordered alloy, made by putting other elements into a structure from the Materials Project or the Crystallography Open Database and relaxing it with the learned potential PET-OMat"}, "values": {"binding_energy_from_the_valence_band_top_eV": 53.63, "binding_energy_shift_eV": 0.53, "initial_state_part_eV": -0.2, "screening_part_eV": 0.73, "counted_from": "the valence band's top", "reference_counted_from": "the Fermi level"}, "ground_state": {"method": "r²SCAN+rVV10", "program": "our DFT code", "energy_above_hull_meV_per_atom": 20, "magnetic_order": "none"}, "run_times": {"this_property": ["Our DFT code, r²SCAN DFPT permittivity and Born charges with their ground state (8 atoms, 5×5×5 k-mesh, 7×7×7 k-mesh for the density and further k-points of its own for the field's response): 69 s on 4 vCPUs (AMD EPYC).", "pydefect, image-charge correction: 3 s on 4 vCPUs (AMD EPYC).", "Its runs, timed or not, include those on its reference."]}}